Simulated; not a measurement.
{"film": "amorphous In–Ga–Zn oxide (In:Ga:Zn = 1:1:4)", "defect": "one added H", "method": "Plane-wave PAW DFT in VASP 6.6.1, with the potentials In_d, Ga_d_GW, Zn, O and H, at 450 eV, in a periodic amorphous cell of about 72 metal atoms, made self-consistent at the one k-point (¼, ¼, ¼). Each run begins with a rough one in PBEsol, which in a charged cell gives a BRMIX warning, as it starts from neutral atoms. Every run is a single point at a structure that r²SCAN relaxed in our DFT code, in a cell that a learned potential had quenched. A defect's structure is a minimum from a search about one site. It needn't be the lowest there, nor its charge the stable one. The cell has one defect for about 100 O, and a uniform background cancels any charge. Its O are matched to the perfect film's by the least movement, which also names any vacant site, and a distance from the defect is from the nearest of that site and its H. r²SCAN and LAK are meta-GGAs, and HSE06 is a screened hybrid. A shift is a core electron's binding energy, as XPS sees it, less its element's mean in the perfect cell. An initial-state shift has no hole, and is that of the depth of r²SCAN's 1s level, for the metals too. A shift with the hole comes from the cost in total energy of taking an electron from one atom's O 1s, In 3d, Ga 2p or Zn 2p shell and out of the cell, while the valence electrons relax, without spin, and the atoms and the other core electrons are held. That cost less the 1s level's depth is set against its mean over eight O, or two atoms of that metal, drawn at random from the perfect cell, and the difference is added to the initial-state shift. A defect's cell is aligned with the perfect one on the levels of the half of the atoms that lie furthest from the defect. The atoms described are any hydroxyl's O, the nearest metal to any H on metal and, where electrons are trapped, the nearby metal or pair of metals whose spheres gain most s electrons in r²SCAN. Beside an H, those must also match the metals that hold the electrons in our DFT code. If that leaves no O or no metal, the most changed one is added, which is that within 4 Å whose 1s level the defect moves most, up or down. In, Ga and Zn count as bonded to O within 2.65, 2.35 and 2.5 Å, and to H within 2.45, 2.2 and 2.25, and H to O within 1.3.", "film's_making": "The film is modelled by 6 cubic, periodic and stoichiometric cells of 156 atoms, with no surface and no hydrogen of their own. A learned potential cooled each from a melt, at 10 K/ps from 1,900 to 700 K, at no pressure. 2 more of this film's cells were dropped for beginning to crystallise. r²SCAN relaxed the cells to zero pressure, though a cube keeps a shear stress of about 1 GPa, and aged them: it put a vacancy (neutral, and +2) or a proton at each O, or a hydride beside each metal atom, relaxed, undid that and relaxed again, and kept any form that was over 0.04 eV lower with no O–O or metal–metal bond. A wider search can still find lower ones. A sputtered or ALD film isn't made so, and its structure may differ.", "known_errors": "An initial-state shift can have the wrong sign beside a defect: in our first 450 or so defects, r²SCAN's hole added 0.4 to 1.0 eV at a hydroxyl, and took 0.3 to 1.0 eV from a metal with trapped electrons, 0.2 ± 0.1 from a hydride's metal and 0.1 ± 0.2 from an O beside a vacancy. Beside a charged defect that was alone, with no free carriers, the shifts would be roughly 0.2 eV higher for each positive charge and lower for each negative one, which can be 100% of them, and that isn't added. The few drawn atoms leave the zero of the shifts with a hole unsure by about 0.04 eV, or 8% of a shift of 0.5 eV. In five defects' cells, a cutoff of 600 eV or four k-points moved r²SCAN's shifts by at most 0.01 eV, or 2% of their mean size. Between gases, such shifts were within about 5% of those of PySCF with all electrons, though each metal had only two or three gases. No larger cell was tried, and no second code has repeated a film.", "lab_check": "Against hydroxyls' measured O 1s shifts in eight crystalline hydroxides and oxyhydroxides, r²SCAN's were 14% (0.16 eV) off on average, mostly too small, which passes our bar of 25%. LAK's and HSE06's were 12% off. In amorphous InGaZnO₄, ZnGa₂O₄ and ZnAl₂O₄, seven separations of O 1s from a metal's line, less the same in that metal's own oxide, were 92% (0.23 eV) off in r²SCAN, which misses that bar, though the sources themselves scatter by 0.1 to 0.3 eV. The shifts of metal–metal bonds in GaSe and InSe had the right sign and were 33% too small, but are too few for a test. No shift at a vacancy or a hydride was checked.", "series": "XPS shifts: added H atoms in amorphous In–Ga–Zn oxide (In:Ga:Zn = 1:1:4)", "cell": {"name": "cell 1, site 80", "atoms_with_no_defect": "In12 Ga12 Zn48 O84", "side_Å": 12.49, "film's_density_g/cm³": 5.7}, "charge": "−1", "hydrogen_is": "H on metal", "atoms_within_4_Å_of_the_defect_or_described_below,_by_their_numbers_in_this_cell,_xyz_in_Å": "H 156: 0.00 0.00 0.00; Ga 15: -1.45 -0.58 -0.29; In 7: 1.46 0.38 1.61; Zn 60: -0.73 2.35 -0.04; O 140: -0.36 0.01 2.52; O 134: -0.85 -2.00 -1.37; O 100: -2.24 1.14 -0.66; O 86: 1.03 2.37 0.87; O 80: 2.79 -0.32 0.13; O 135: 0.56 2.26 -1.85; O 124: -2.70 -1.32 0.83; O 101: 1.62 -1.92 1.91; In 9: -0.49 -2.09 2.64; Ga 16: 0.69 1.09 -3.21; Ga 22: 2.73 -2.23 0.28; Zn 52: 2.12 2.75 -0.76; O 93: -1.00 0.32 -3.43; O 143: 2.05 -0.10 -3.11; Zn 48: 3.36 0.06 -1.67; Zn 30: -1.01 -1.65 -3.28; Zn 46: -2.44 1.49 -2.58", "about_this_form": ["This form came from a search for H on metal, which usually isn't the lowest at this charge: in r²SCAN a hydroxyl beside a metal–metal bond is often lower.", "The film doesn't go back once this defect is undone, so its changes include a lasting rearrangement."], "atoms": [{"line": "O 1s of atom 140", "is": "the most changed O within 4 Å", "neighbours_(and_how_many_O_each_metal_has)": "Zn at 1.94 Å (4 O), In at 2.07 Å (5 O), In at 2.11 Å (5 O)", "from_the_defect_Å": 2.54, "in_the_perfect_film": "Ga at 1.87 Å (4 O), In at 2.12 Å (5 O), In at 2.17 Å (5 O)", "moved_from_there_Å": 1.15, "initial-state_shift_in_r²SCAN_eV": -0.43, "of_which_the_change_from_the_perfect_film_eV": -0.42, "shift_with_the_hole_eV": {"r²SCAN": -0.58, "LAK": -0.59, "HSE06": -0.58}}, {"line": "Ga 2p of atom 15", "is": "the nearest metal to an H on metal", "neighbours": "O at 1.84, 1.88 and 1.93 Å; H at 1.59 Å; nearest metal Zn at 3.02 Å", "from_the_defect_Å": 1.59, "in_the_perfect_film": "O at 1.82, 1.87, 1.87 and 1.90 Å; nearest metal Zn at 3.13 Å", "moved_from_there_Å": 0.32, "initial-state_shift_in_r²SCAN_eV": 0.51, "of_which_the_change_from_the_perfect_film_eV": 0.33, "shift_with_the_hole_eV": {"r²SCAN": 0.33, "LAK": 0.34, "HSE06": 0.35}}], "other_atoms_within_4_Å": {"columns": "the atom (and its neighbours), its distance from the defect in Å, its initial-state shift in r²SCAN, and the change in that from the perfect film, in eV", "rows": ["In 7 (5 O and 1 H, was 5 O) 2.21 -0.04 -0.06", "Zn 60 (5 O) 2.46 0.13 -0.04", "O 134 (InGaZn) 2.57 0.09 -0.16", "O 100 (GaZn3) 2.60 0.69 -0.12", "O 86 (InZn3) 2.73 0.06 -0.13", "O 80 (InGaZn) 2.81 -0.28 0.04", "O 135 (GaZn3) 2.98 -0.03 -0.01", "O 124 (In2Ga) 3.12 0.09 0.42", "O 101 (In3Ga) 3.16 0.07 -0.04", "In 9 (5 O) 3.40 0.15 -0.15", "Ga 16 (4 O) 3.46 -0.06 0.03", "Ga 22 (5 O) 3.54 -0.02 0.01", "Zn 52 (4 O) 3.55 0.08 0.04", "O 93 (GaZn3) 3.59 0.25 0.07", "O 143 (InGaZn) 3.72 0.12 0.06", "Zn 48 (4 O) 3.75 -0.17 0.05", "Zn 30 (4 O) 3.81 -0.20 -0.04", "Zn 46 (4 O) 3.85 -0.02 -0.03"]}, "initial-state_shifts_in_r²SCAN_of_the_cell's_84_O": {"mean_change_from_the_perfect_film_of_the_10_within_4_Å_eV": -0.03, "greatest_eV": {"here": 0.7, "at_the_same_sites_in_the_perfect_film": 0.8}, "number_over_+0.8_eV": {"here": 0, "at_the_same_sites_in_the_perfect_film": 1}}, "rough_addition_to_the_shifts_beside_the_defect_if_it_were_alone,_with_no_background_or_free_carriers,_as_a_point_charge_in_the_film's_calculated_static_permittivity_eV": -0.22, "mean_seconds_for_one_hole_on_16_vCPUs,_with_the_last_two_starting_from_r²SCAN's_orbitals": {"the start in PBEsol": 256, "r²SCAN": 410, "LAK": 426, "HSE06": 2884}, "run_times": ["r²SCAN ground state, with core levels and field gradients, in VASP, 2 runs (156 to 157 atoms): 603 to 739 s each on 16 vCPUs (AMD EPYC).", "single points with a core hole in r²SCAN, then LAK, then HSE06, in VASP, 2 runs (157 atoms): 3,874 to 4,080 s each on 16 vCPUs (AMD EPYC, Intel Xeon).", "LAK ground state, with core levels and field gradients, in VASP (157 atoms): 682 s on 16 vCPUs (AMD EPYC).", "HSE06 ground state, with core levels and field gradients, in VASP (157 atoms): 3,108 s on 16 vCPUs (AMD EPYC)."]}